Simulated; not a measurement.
{"formula": "K3AgCu2F9", "space_group": "P-3m1", "property": "relaxed structure and formation energy", "method": {"name": "r²SCAN", "program": "dft", "known_error": "On oxides and halides in our tests, it missed measured formation enthalpies by 0.07 eV per atom and volumes by 1% on average. Its competing phases and elements may have used any of our builds. Put on one zero, their energies agreed within 0.13 meV per atom in nine of ten, but about one magnetic run in fifty ended in another state."}, "notes": ["A learned potential took the relaxation's first steps, and DFT finished it. No distortion of lower symmetry was looked for, except any that an order of spins or orbitals brings, so the crystal may be unstable against one.", "The hull is built from a list of measured and predicted phases of these elements, in the same method. Most of those were relaxed by a learned potential and then loosely by DFT, which in a few left the potential's cell as it was.", "In our tests the cohesive energies of 22 transition metals missed by 0.4 eV per atom on average, and a compound carries its elements' errors in proportion.", "A label such as K1 counts that element's sites, in the structure's order.", "The formation energy is relative to bcc K, fcc Ag, fcc Cu and F₂ molecules.", "Our list of phases has no other structure of this formula, so none was compared.", "Without a U, r²SCAN can turn an insulating oxide or halide with moments into a metal.", "r²SCAN can give a metal moments that are too large, or that the real one lacks, and can choose the wrong order."], "caution": "Some of these results are doubtful; see the notes after them.", "values": {"formation_energy_eV_per_atom": -2.278, "energy_above_hull_meV_per_atom": 14, "cohesive_energy_eV_per_atom": 3.69, "band_gap_eV": 0.0, "states_at_fermi_level_per_eV_per_atom": 0.05, "unenhanced_sommerfeld_coefficient_mJ_per_K2_per_mol_of_atoms": 0.12, "density_g_per_cm3": 4.14, "volume_Å3_per_atom": 13.99, "magnetic_order": "antiferromagnetic", "kind_of_order_is_decided_in_this_method": false, "net_moment_μB_per_formula_unit": 0.0, "dimensions_of_bonding": 3, "is_polar": false, "nearest_neighbours_Å": {"Cu–F": 1.93, "Ag–F": 2.25, "K–F": 2.85}, "neighbours": {"K1": "12 F (6 at 2.85 and 6 at 2.90 Å) [KF₁₂ cuboctahedron]", "K2": "12 F (6 at 2.91, 3 at 2.96 and 3 at 2.99 Å) [KF₁₂ cuboctahedron]", "Ag": "6 F at 2.25 Å [AgF₆ octahedron, angles 86 to 94°]", "Cu": "6 F (3 at 1.93 and 3 at 2.00 Å) [CuF₆ octahedron]", "F1": "2 Cu at 2.00 Å (180° apart) and 4 K (2 at 2.90 and 2 at 2.96 Å)", "F2": "1 Cu at 1.93 Å, 1 Ag at 2.25 Å (Cu–F–Ag 178°) and 4 K (1 at 2.85, 2 at 2.91 and 1 at 2.99 Å)"}, "shortest_distances_of_other_pairs_Å": {"K–Cu": 3.52, "K–Ag": 3.54}, "lowest_mixture_of_other_formulas": [{"formula": "K2AgCuF6", "space_group": "P2_1/c", "share_of_atoms": 0.667, "formation_energy_eV_per_atom": -2.243, "structure_is_from": "OQMD"}, {"formula": "KCuF3", "space_group": "I4/mcm", "share_of_atoms": 0.333, "formation_energy_eV_per_atom": -2.39, "structure_is_from": "the Materials Project"}], "energy_above_that_mixture_meV_per_atom": 14}, "structure": {"cell": {"a": 5.793, "c": 7.222}, "sites": [["K", "1a", 0, 0, 0], ["K", "2d", "1/3", "2/3", 0.338], ["Ag", "1b", 0, 0, 0.5], ["Cu", "2d", "1/3", "2/3", 0.8476], ["F", "3e", 0.5, 0, 0], ["F", "6i", 0.1769, 0.8231, 0.691]], "relaxed_in": "r²SCAN", "before_relaxation": {"source": "a calculated one from the Alexandria database", "space_group": "P-3m1", "cell": {"a": 5.884, "c": 7.275}, "sites": [["K", "1a", 0, 0, 0], ["K", "2d", "1/3", "2/3", 0.3347], ["Ag", "1b", 0, 0, 0.5], ["Cu", "2d", "1/3", "2/3", 0.8455], ["F", "3e", 0.5, 0, 0], ["F", "6i", 0.1756, 0.8244, 0.6851]]}}, "notes_on_the_results": {"notes": ["The states at the Fermi level are averaged over about 0.1 eV. Its bands overlap so little that this average may be what gives it most of them, so they and the Sommerfeld coefficient are only rough.", "Through its 6 F, Ag shares corners with 6 Cu. Through its 6 F, Cu shares corners with 3 Ag and 3 Cu (Cu–F–Cu 180°). That count leaves out K.", "The magnetic order is in doubt, since the runs that ranked the orders may have filled the orbitals differently.", "In its magnetic order, a distortion strains the crystal by up to 1.1% and shifts atoms by up to 0.08 Å, which is averaged out in the structure that is given. Before that averaging, Cu has 6 F at 1.90 to 2.05 Å.", "Any gap is under 0.05 eV, as the valence and conduction bands touch or nearly do."]}, "run_times": {"relaxation_and_ground_state": ["The learned potential PET-MAD, first guess at the structure, which DFT may not use (15 atoms): 7 s on 4 vCPUs (AMD EPYC).", "r²SCAN single point, 5 runs (15 atoms): from 10 s (4×4×4 k-mesh, spin-polarised) to 35 s (144 k-points, spin-polarised, light settings) on 4 vCPUs, summing to 1.7 min.", "r²SCAN single point, 12 runs (spin-polarised): from 6 s (30 atoms, 72 k-points, light settings) to 99 s (30 atoms, 288 k-points) on 16 vCPUs, summing to 6.1 min.", "r²SCAN relaxation, 5 runs (spin-polarised): from 24 s (15 atoms, 243 k-points, 6 steps) to 2.0 min (30 atoms, 224 k-points, 7 steps) on 16 vCPUs (Intel Xeon), summing to 6.2 min.", "r²SCAN single point with band energies, 3 runs (30 atoms, 288 k-points, spin-polarised): from 63 s (bands at 9 k-points) to 4.4 min (bands at 180 k-points) on 16 vCPUs, summing to 8.1 min.", "Together these used 5.5 vCPU-hours."]}}